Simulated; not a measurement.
{"formula": "MnZn3Ga", "space_group": "C2/c", "property": "magnetic ground state among collinear orders", "method": {"name": "r²SCAN", "program": "dft", "known_error": "On metals of V to Ni other than oxides and halides in our tests, it told rightly whether a magnet has a net moment or is an antiferromagnet in 82 of 96, made strong magnets' net moments 14% too large on average, and gave moments to 13 of 22 that have no magnetic order. Its competing phases and elements may have used any of our builds. Put on one zero, their energies agreed within 0.13 meV per atom in nine of ten, but about one magnetic run in fifty ended in another state."}, "notes": ["The moments are spins alone, and a site's is that within a sphere whose radius is about 0.4 of its atom's shortest bond.", "A label such as Ga1 counts that element's sites, in the structure's order.", "Plain r²SCAN's moments in the antiferromagnetic metals that we tested were about right where the measured ones are large, but 1 to 2 μB too high where those are about 2 μB or less. Plain r²SCAN also gives moments, small or large, to many metals that have no magnetic order."], "caution": "Some of these results are doubtful; see the notes after them.", "structure": {"cell": {"a": 11.979, "b": 7.876, "c": 8.262, "beta": 131.94}, "sites": [["Mn", "8f", 0.0979, 0.1276, 0.1417], ["Zn", "8f", 0.1013, 0.3731, 0.6546], ["Zn", "8f", 0.2034, 0.3789, 0.0567], ["Zn", "8f", 0.2047, 0.1278, 0.5561], ["Ga", "4e", 0, 0.367, 0.25], ["Ga", "4e", 0, 0.8876, 0.25]], "relaxed_in": "r²SCAN", "starting_structure": "a calculated one from the Alexandria database"}, "values": {"magnetic_order": "antiferromagnetic", "kind_of_order_is_decided_in_this_method": true, "net_moment_μB_per_formula_unit": 0.0, "site_moments_μB": {"Mn": [3.55, -3.55], "Ga1": [0.04, -0.04], "Ga2": [0.07, -0.07]}, "list_of_orders": [{"order": "the ground state's order (spins opposed in none of the Mn–Mn pairs at 2.74 Å, none at 3.78 Å and all at 4.73 Å)", "energy_meV_per_magnetic_atom": -70}, {"order": "spins opposed in none of the Mn–Mn pairs at 2.74 Å, all at 3.78 Å and all at 4.73 Å", "energy_meV_per_magnetic_atom": -67}, {"order": "spins opposed in none of the Mn–Mn pairs at 2.74 Å, all at 3.78 Å and none at 4.73 Å", "energy_meV_per_magnetic_atom": -61}, {"order": "spins opposed in all of the Mn–Mn pairs at 2.74 Å, none at 3.78 Å and none at 4.73 Å", "energy_meV_per_magnetic_atom": -25}, {"order": "parallel spins", "energy_meV_per_magnetic_atom": 0}]}, "ground_state": {"method": "r²SCAN", "program": "dft", "energy_above_hull_meV_per_atom": 75}, "notes_on_the_results": {"notes": ["By their coarse meshes of k-points, the list's energies can be several meV off.", "Spins are parallel out to 4.59 Å, and opposed in all of the Mn–Mn pairs at 4.82 Å and in all at 4.86 Å. The spins form (010) layers 2.0 Å apart, two up and two down.", "This is the lowest state found from ten collinear starts. The list's distances and energies, per Mn, are from rougher runs with fewer k-points, on the structure relaxed from parallel spins. With the two compared states relaxed and with the full k-points, this state lies 78 meV per Mn below parallel spins. The list leaves out further states, from −21 up."]}}